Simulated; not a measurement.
{"formula": "Cs2W3O9(TeO3)", "space_group": "P6_3", "property": "the elastic constants, and the bulk, shear and Young's moduli", "method": {"name": "small strains, starting from the crystal as relaxed in PBE+D3", "program": "our DFT code", "run_in": "PBE+D3", "as_run": ["Our DFT code strained the relaxed crystal, in PBE+D3."], "by_quantity": ["bulk modulus: PBE+D3, Hill's mean"], "in_general": "The cell is strained slightly along each independent direction, its atoms are relaxed, and the elastic constants are read from the stresses, in the ground state's own method and magnetic order. The moduli are Hill's means for a dense polycrystal at 0 K. They say how a perfect crystal gives at first, and nothing of when it yields or breaks. Our DFT code, VASP or ABINIT gives the forces and stresses, and our own scripts fit the constants to them. Outside our DFT code they also relax the atoms, and they correct VASP's stress for its cutoff."}, "notes": ["Our DFT code strained the relaxed crystal, in PBE+D3."], "caution": "Some of these results are doubtful; see the notes after them.", "structure": {"cell": {"a": 7.382, "c": 12.507}, "sites": [["Cs", "2b", "1/3", "2/3", 0], ["Cs", "2b", "1/3", "2/3", 0.3616], ["W", "6c", 0.1468, 0.3378, 0.6671], ["Te", "2a", 0, 0, 0.43], ["O", "6c", 0.0899, 0.5482, 0.6315], ["O", "6c", 0.1218, 0.2479, 0.1756], ["O", "6c", 0.1271, 0.8638, 0.5022], ["O", "6c", 0.1929, 0.3837, 0.8052]], "relaxed_in": "PBE+D3", "starting_structure": "a measured one from the Crystallography Open Database"}, "values": {"bulk_modulus_in_GPa": 53, "shear_modulus_in_GPa": 28, "Young's_modulus_in_GPa": 72}, "notes_on_the_results": {"notes": ["Elastic constants in GPa (atoms relaxed under strains of about 1%, x along a and y in the plane of a and b): C₁₁ = 147, C₁₂ = 57.9, C₁₃ = 27.8, C₃₃ = 46.4, C₄₄ = 19.0.", "A polycrystal, by Hill's mean: bulk modulus 52.9 GPa, shear modulus 28.5 GPa, Young's modulus 72.4 GPa, Poisson's ratio 0.27. The crystal is so anisotropic that the mean is only a rough guide, since Reuss's and Voigt's bounds put the bulk modulus between 42.7 and 63.1 GPa."]}, "run_times": {"this_calculation": ["Our DFT code, PBE+D3 relaxation in a fixed cell for the elastic constants, 5 runs (36 atoms, 48 k-points): from 13 s (2 steps) to 4.9 min (8 steps) on 16 vCPUs, summing to 8.0 min."]}}